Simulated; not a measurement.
{"formula": "V5Pd", "space_group": "Cmmm", "property": "electron–phonon coupling and superconductivity", "method": {"name": "An attempt at harmonic phonons and their coupling to the electrons by linear response in r²SCAN, without spin–orbit coupling, and then at the isotropic Eliashberg equations, with an assumed μ* of 0.13, the conventional value (arXiv:cond-mat/9604124), which we take at the phonons' root mean square energy", "program": "dft", "known_error": "In our tests on 39 superconductors it gave 0.3 to 5.5 times the measured transition temperature, and typically 1.3 times, on 20 its λ was typically 1.5 times the value inferred from experiment, and a few metals that hardly superconduct, or don't, got transitions of up to 12 K."}, "notes": ["With an eighth of the points on the mesh for the Fermi surface, λ comes out within 1%, and the transition within 0.1 K. The full mesh's density of states is within 3% of the converged one. The phonons' own mesh wasn't refined. At q = (0, 0, 0.5), q = (0, 1, 0), q = (0.5, 0.5, 0) and q = (0.5, 0.5, 0.5) in the reciprocal axes of the cell that is given, where a distortion would double the primitive cell, the phonons are merely interpolated, so an instability there could be missed.", "In our test, V and two compounds of Ni got three to five times their measured transitions, and other crystals that are rich in V, Cr or Ni may too."], "caution": "Some of these results are doubtful; see the notes after them.", "values": {"electron_phonon_coupling_lambda": null, "superconducting_temperature_K": null}, "structure": {"cell": {"a": 4.349, "b": 12.336, "c": 3.035}, "sites": [["V", "2a", 0, 0, 0], ["V", "4i", 0, 0.3243, 0], ["V", "4j", 0, 0.166, 0.5], ["Pd", "2c", 0.5, 0, 0.5]], "relaxed_in": "r²SCAN", "starting_structure": "a calculated one from the Open Quantum Materials Database"}, "ground_state": {"method": "r²SCAN", "program": "dft", "energy_above_hull_meV_per_atom": 23, "magnetic_order": "antiferromagnetic"}, "notes_on_the_results": {"notes": ["No value is given. The ground state has moments, which a run in PBEsol didn't keep, and this calculation is of the crystal without them.", "The run's numbers follow all the same. They may be far off.", "The DFT code relaxed the crystal again in r²SCAN, where its volume is 1.0% smaller. Linear response gave its harmonic phonons and their coupling to the electrons, on a mesh that stands for a supercell 12 Å wide. The electrons' smearing of 0.4 eV, with which the phonons were calculated, can hide a weak charge-density wave. For the sums over the Fermi surface, the phonons and their coupling were interpolated onto a much denser mesh.", "Coupling: λ = 0.48, with 0.81 states per eV per atom at r²SCAN's Fermi level. The phonons that couple have a logarithmic mean of 22.8 meV and a root mean square of 25.7 meV, so λ⟨ω²⟩ = 320 meV². That product goes inversely as the mass of the atoms that move, so it weighs light atoms most, and compares the strength of scattering only between crystals of like masses. The highest phonon is 39.2 meV.", "Phonons under 25.3 meV give half of λ. By wavevector, the 44% of the zone that couples most strongly gives half. The three lowest of the 18 branches give 21%. By the atoms that move, V gives 0.39 and Pd gives 0.09.", "Transition: the isotropic Eliashberg equations give 1.4 K with an assumed repulsion of μ* = 0.13 at the phonons' root mean square energy, 2.6 K with 0.10 and 0.68 K with 0.16. McMillan's formula gives 1.6 K, and Allen and Dynes's 1.7 K.", "The anisotropic equations, which let the gap vary over the Fermi surface as it can in a clean crystal, and follow the density of states away from the Fermi level, give 1.4 K. At a quarter of that temperature, the middle 90% of the states at the Fermi level have gaps of 0.17 to 0.25 meV, a spread of 37% of their mean.", "The coupling makes the electrons 1 + λ = 1.48 times as heavy, and with that their heat capacity over the temperature is γ = 16.97 mJ/(mol K²) per formula unit. The bands alone give a plasma energy of E = 4.4 eV and a Fermi speed of v = 0.35 × 10⁶ m/s, in the mean over directions. Without defects, the London penetration depth is then ħc√(1 + λ)/E = 54 nm. Mitrović's fit gives a superconducting gap of Δ = 0.218 meV for the isotropic transition, and so a coherence length of ħv/(πΔ(1 + λ)) = 229 nm.", "The remaining notes are on the crystal's structure and ground state.", "The crystal lies 23 meV per atom above another structure of this formula, one built by analogy with a form of V₅Mn, in space group C2/m.", "Only some starts reach its moments, and DFT often gives such a metal moments that the real one lacks, so this one's may not be real."]}, "run_times": {"this_property": ["r²SCAN single point, 2 runs (6 atoms): 7 s (120 k-points) and 21 s (1,056 k-points) on 4 vCPUs (Intel Xeon).", "r²SCAN relaxation (6 atoms, 432 k-points, 6 steps): 24 s on 4 vCPUs (Intel Xeon).", "r²SCAN DFPT electron–phonon coupling with its ground state, Boltzmann resistivity and Eliashberg equations (6 atoms, 486 k-points, 18-point q-mesh, 9,216-point fine k- and q-mesh): 56 min on 60 vCPUs (Intel Xeon).", "Together these used 56 vCPU-hours."]}}